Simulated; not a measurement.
{"formula": "La2Pd6BSb", "space_group": "R-3m", "property": "electric field gradients and quadrupole couplings", "method": {"name": "r²SCAN", "program": "our DFT code", "known_error": "In our tests on 74 crystals, 83 quadrupole couplings of various elements lay typically 10% from the measured ones, and within 25% four times in five, though small ones can be far off."}, "notes": ["The gradients are for atoms at rest. Vzz is the tensor's principal value of largest size. A coupling is the size of eQVzz/h, for the isotope's tabulated quadrupole moment Q (Stone, IAEA, INDC(NDS)-0833, 2021).", "Spin–orbit coupling is left out, which can move the gradients at and beside Sb. In our tests it moved some heavy elements' by next to nothing, and Bi's in Bi₂Se₃ by over half.", "The gradient at Pd is what is left of large parts that cancel. In our repeats of gradients over 0.3 × 10²¹ V/m² that passed our other checks, our DFT code's and VASP's sizes differed by over a quarter at 3 of 36 sites of Pd and 12 of 55 of Pt."], "caution": "Some of these results are doubtful; see the notes after them.", "values": {"sites": {"La": {"Vzz_1e21_V_per_m2": 2.56, "asymmetry": 0.0, "isotope": "139La", "quadrupole_coupling_size_MHz": 12.8, "highest_NQR_line_MHz": 2.74}, "Pd": {"Vzz_1e21_V_per_m2": 9.96, "asymmetry": 0.29, "isotope": "105Pd", "quadrupole_coupling_size_MHz": 159, "highest_NQR_line_MHz": 46.9}, "B": {"Vzz_1e21_V_per_m2": -0.07, "asymmetry": 0.0, "isotope": "11B", "quadrupole_coupling_size_MHz": 0.066, "highest_NQR_line_MHz": 0.033}, "Sb": {"Vzz_1e21_V_per_m2": 2.26, "asymmetry": 0.0, "Vzz_axis": "along c", "isotope": "121Sb", "quadrupole_coupling_size_MHz": 29.7, "highest_NQR_line_MHz": 8.9}}}, "structure": {"cell": {"a": 5.796, "c": 20.06}, "sites": [["La", "6c", 0, 0, 0.2303], ["Pd", "18h", 0.1646, 0.8354, 0.6071], ["B", "3a", 0, 0, 0], ["Sb", "3b", 0, 0, 0.5]], "relaxed_in": "r²SCAN", "starting_structure": "a calculated one from the Alexandria database"}, "ground_state": {"method": "r²SCAN", "program": "our DFT code", "energy_above_hull_meV_per_atom": 27, "magnetic_order": "none"}, "notes_on_the_results": {"notes": ["By Löwdin's projections, Sb's p orbital along the axis of Vzz holds 1.22 electrons, and the two across it 1.26 each on average. These counts move charge from anions to cations, so they compare only between sites with like neighbours, and to about 0.03 electron. In our tests an imbalance of under 0.2 electron followed the gradient poorly.", "At La, Pd and B, a coarser mesh of k-points may change the gradient by up to a quarter, or by 0.04 × 10²¹ V/m² where it is small."]}, "run_times": {"this_property": ["Our DFT code, r²SCAN single point with electric field gradients, 2 runs (10 atoms): 13 s (11×11×11 k-mesh) and 17 s (1,960 k-points) on 16 vCPUs (AMD EPYC).", "Our DFT code, r²SCAN single point (10 atoms, 675 k-points): 37 s on 4 vCPUs (AMD EPYC).", "Together these used 10 vCPU-minutes."]}}